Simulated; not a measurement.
{"formula": "Sr2AgBi", "space_group": "P4/mmm", "property": "electric field gradients and quadrupole couplings", "method": {"name": "r²SCAN+rVV10", "program": "dft", "known_error": "In our tests on 74 crystals, 83 quadrupole couplings of various elements lay typically 10% from the measured ones, and within 25% four times in five, though small ones can be far off."}, "notes": ["The gradients are for atoms at rest. Vzz is the tensor's principal value of largest size. A coupling is the size of eQVzz/h, for the isotope's tabulated quadrupole moment Q (Stone, IAEA, INDC(NDS)-0833, 2021, and for Bi arXiv:2503.19488). The gradients are calculated with harder PAW data than usual, which can change the gradients at elements other than Bi by about a tenth.", "Spin–orbit coupling is left out, which can move the gradients at and beside Bi. In our tests it moved some heavy elements' by next to nothing, and Bi's in Bi₂Se₃ by over half."], "caution": "Some of these results are doubtful; see the notes after them.", "structure": {"cell": {"a": 5.518, "c": 4.166}, "sites": [["Sr", "2e", 0, 0.5, 0.5], ["Ag", "1a", 0, 0, 0], ["Bi", "1c", 0.5, 0.5, 0]], "relaxed_in": "r²SCAN+rVV10", "starting_structure": "a calculated one from the Alexandria database"}, "values": {"sites": {"Sr": {"Vzz_1e21_V_per_m2": 2.78, "asymmetry": 0.6, "isotope": "87Sr", "quadrupole_coupling_size_MHz": 20.5, "highest_NQR_line_MHz": 3.32}, "Ag": {"Vzz_1e21_V_per_m2": -3.72, "asymmetry": 0.0}, "Bi": {"Vzz_1e21_V_per_m2": -16.1, "asymmetry": 0.0, "Vzz_axis": "along c", "isotope": "209Bi", "quadrupole_coupling_size_MHz": 165, "highest_NQR_line_MHz": 27.4}}}, "ground_state": {"method": "r²SCAN+rVV10", "program": "dft", "energy_above_hull_meV_per_atom": 137, "magnetic_order": "none"}, "notes_on_the_results": {"notes": ["By Löwdin's projections, Bi's p orbital along the axis of Vzz holds 1.27 electrons, and the two across it 1.28 each on average. These counts move charge from anions to cations, so they compare only between sites with like neighbours, and to about 0.03 electron. In our tests an imbalance of under 0.2 electron followed the gradient poorly.", "At Sr and Ag, a coarser mesh of k-points may change the gradient by up to a quarter, or by 0.04 × 10²¹ V/m² where it is small.", "The remaining notes are on the crystal's structure and ground state.", "Another structure of this formula, one built by analogy with a form of Sr₂AuBi, in space group Fm-3m, lies 59 meV per atom below the crystal."]}, "run_times": {"this_property": ["r²SCAN+rVV10 single point with electric field gradients, 2 runs (4 atoms, 800 eV cutoff): 33 s (3,146 k-points) and 94 s (7,600 k-points) on 16 vCPUs (Intel Xeon).", "r²SCAN+rVV10 single point (4 atoms, 1,620 k-points): 33 s on 4 vCPUs (Intel Xeon).", "Together these used 36 vCPU-minutes."]}}